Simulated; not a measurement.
{"formula": "BaBi2Ta2O9", "space_group": "I4/mmm", "property": "refractive index and optical absorption", "method": {"name": "r²SCAN with spin–orbit coupling, by independent particles, with the shift that would give HSE06's gap without the coupling, and without excitons, local fields or phonons", "program": "dft", "known_error": "In our tests it missed 15 measured gaps of compounds of Tl, Pb or Bi by 0.4 eV on average, mostly too low, and eight refractive indices were 4% too high."}, "notes": ["Each transition is smeared by 0.1 eV, which limits how well an onset is placed.", "The onsets share the error of HSE06's gap. In our tests on 25 oxides of early transition metals to which it gave 2 to 4 eV, HSE06 missed the measured gap, mostly an edge of absorption, by 0.4 eV on average, and was usually too wide.", "The remaining notes are on the crystal's structure and ground state.", "A real form can lie above another if it is made at high pressure or temperature. DFT can also misrank two forms, as r²SCAN puts rutile above anatase, and hcp Co above bcc.", "With spin–orbit coupling a gap in r²SCAN is usually too narrow, so it needn't be nearer the real one than the gap without."], "caution": "Some of these results are doubtful; see the notes after them.", "values": {"refractive_index_at_long_wavelengths": 2.3, "electronic_permittivity": 5.29, "refractive_index_at_589_nm": 2.38, "refractive_index_at_589_nm_by_polarisation": {"across c": 2.41, "along c": 2.33}, "birefringence_at_long_wavelengths": 0.068, "birefringence_at_589_nm": 0.075, "abbe_number": 21, "onset_of_direct_absorption_at_1_per_μm_eV": 3.61, "onset_above_band_gap_eV": 0.53, "onset_of_direct_absorption_at_10_per_μm_eV": 4.25, "direct_absorption_at_589_nm_per_μm": 0, "efficiency_of_an_ideal_solar_cell_0.5_μm_thick_by_direct_absorption_percent": 0.9}, "structure": {"cell": {"a": 3.936, "c": 24.773}, "sites": [["Ba", "2a", 0, 0, 0], ["Bi", "4e", 0, 0, 0.2013], ["Ta", "4e", 0, 0, 0.411], ["O", "2b", 0, 0, 0.5], ["O", "4d", 0, 0.5, 0.25], ["O", "4e", 0, 0, 0.3357], ["O", "8g", 0, 0.5, 0.0816]], "relaxed_in": "r²SCAN", "starting_structure": "a calculated one from the Materials Project"}, "ground_state": {"method": "r²SCAN", "program": "dft", "energy_above_hull_meV_per_atom": 17, "magnetic_order": "none"}, "notes_on_the_results": {"notes": ["Every transition is moved up by 0.94 eV, which without the coupling would make the least direct gap 3.89 eV, as in HSE06. The coupling narrows r²SCAN's least direct gap by 0.52 eV, to 2.44 eV, which the shift makes 3.38 eV. It narrows r²SCAN's band gap by 0.46 eV, and the same change turns the 3.53 eV in HSE06 into 3.08 eV.", "Some polarisation reaches 1 per μm at 3.60 eV, and at 3.72 eV all of them do, a spread of 0.12 eV. By axis, it is first reached at 3.72 eV across c and 3.60 eV along c.", "Up to 10 eV, the mean ε₂, smoothed, has peaks of 6.8 at 6.1 eV and 7.5 at 6.8 eV.", "Sunlight (AM1.5G) offers 1.5 mA/cm² above the band gap of 3.08 eV, of which a film 500 nm thick on a mirror, with no reflection at its front, absorbs 0.4. With only the radiative loss of a perfect absorber with that gap, a film's efficiency would be 0.9%. That counts only direct absorption. With so indirect a gap a real film also absorbs with a phonon's help, as silicon does, and could be far more efficient.", "Without the coupling, by the same functional and shift, absorption would reach 1 per μm at 4.22 eV, which is 0.69 eV above its band gap of 3.53 eV; the spread between polarisations would be 0.33 eV; the index at 589 nm would be 2.33; the Abbe number would be 25.5; a film's efficiency would be 0.0%.", "The remaining notes are on the crystal's structure and ground state.", "The crystal lies 17 meV per atom above another structure of this formula, one built by analogy with a form of BaBi₂Nb₂O₉, in space group Cmc2_1.", "Without spin–orbit coupling, a wide gap in r²SCAN of an oxide of Bi is typically within about 10% of the measured edge of absorption."]}, "run_times": {"this_property": ["r²SCAN single point (14 atoms, 200 k-points): 7 s on 4 vCPUs (AMD EPYC).", "HSE06 single point with band energies (14 atoms, 49 k-points, bands at 4 k-points): 91 s on 16 vCPUs (Intel Xeon).", "r²SCAN+SOC single point with band energies (14 atoms, 49 k-points, with a search for the band edges): 47 s on 16 vCPUs (AMD EPYC).", "r²SCAN+SOC single point with independent-particle optics (14 atoms, 147 k-points, 3,969-point k-mesh for the optics, 114 empty bands): 24 min on 16 vCPUs (AMD EPYC).", "r²SCAN single point with independent-particle optics (14 atoms, 147 k-points, 3,969-point k-mesh for the optics, 57 empty bands): 60 s on 16 vCPUs (AMD EPYC).", "r²SCAN single point with independent-particle optics (14 atoms, 100 k-points, 57 empty bands): 2.1 min on 4 vCPUs (AMD EPYC).", "Together these used 7.4 vCPU-hours."]}}